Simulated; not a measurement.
{"formula": "Ca2Cu3", "space_group": "Cmce", "property": "Bader charges", "method": {"name": "r²SCAN, with Bader's analysis of the density", "program": "our DFT code", "known_error": "In our tests on over 100 crystals, our DFT code's and VASP's mean charges of an element differed by 0.01 e in the median, and by about 0.3 e at most, in perchlorates, where our DFT code's match a calculation with all the electrons."}, "notes": ["Sites are numbered by element in the order of the structure's list, and are given only where an element's atoms differ by 0.05 e or more.", "A Bader charge is not an oxidation state: in a salt it's usually smaller, and in an alloy it also counts how the atoms share the space.", "Our own script averages the atoms' charges, and gives any maximum of the density on a bond between two like atoms of a non-metal or metalloid to those atoms.", "Electrons between the atoms, as in an electride, count as an atom's unless the density has a maximum there."], "values": {"mean_charges_e": {"Ca": 1.29, "Cu": -0.86}, "charges_of_unlike_sites_e": {"Cu1": -0.83, "Cu2": -0.88}, "mean_basin_volumes_Å3": {"Ca": 15.1, "Cu": 22.9}}, "structure": {"cell": {"a": 5.091, "b": 9.877, "c": 7.874}, "sites": [["Ca", "8f", 0, 0.1602, 0.4031], ["Cu", "4a", 0, 0, 0], ["Cu", "8e", 0.25, 0.413, 0.25]], "relaxed_in": "r²SCAN", "starting_structure": "a calculated one from the Alexandria database"}, "ground_state": {"method": "r²SCAN", "program": "our DFT code", "energy_above_hull_meV_per_atom": 10, "magnetic_order": "none"}, "run_times": {"this_property": ["Our DFT code, r²SCAN single point with Bader charges (10 atoms, 480 k-points): 41 s on 4 vCPUs (AMD EPYC)."]}}